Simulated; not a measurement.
{"formula": "NiPtF6", "space_group": "R-3", "property": "effective masses", "method": {"name": "r²SCAN+U without spin–orbit coupling or phonons, as the bare bands' conductivity masses, averaged over each edge's carriers at 300 K", "program": "The DFT code and BoltzTraP2 26.3.1"}, "notes": ["A carrier's mass is the harmonic mean over directions.", "The distance to the next band is the least at one k-point, among the states within 0.1 eV of the edge.", "A density-of-states mass is that of one band with both spins which would hold as many carriers.", "Spin–orbit coupling on its heavy atoms can change the masses markedly.", "The moments are held in their order, which a real crystal may have lost at 300 K. Another order, even of nearly the same energy, can halve or double a heavy mass.", "These masses can depend strongly on the U, and with the same U two codes differed by a quarter in one of our tests. Real carriers in such a crystal may hop as small polarons, which are left out.", "Coordinates of k are in the reciprocal axes of the conventional cell.", "The remaining notes are on the crystal's structure and ground state.", "In our tests on five chlorides and bromides, the gap in r²SCAN with a U was up to 1.5 eV too narrow. We have tested no fluoride, whose gap may be several eV too narrow.", "With spin–orbit coupling a gap in r²SCAN+U is usually too narrow, so it needn't be nearer the real one than the gap without.", "r²SCAN+U can choose the wrong magnetic order, or give one to a crystal that really has none."], "caution": "Some of these results are doubtful; see the notes after them.", "structure": {"cell": {"a": 4.923, "c": 13.672}, "sites": [["Ni", "3a", 0, 0, 0], ["Pt", "3b", 0, 0, 0.5], ["F", "18f", 0.0062, 0.3499, 0.2492]], "relaxed_in": "r²SCAN+U (U = 2.4 eV on Ni)", "starting_structure": "a measured one from the Crystallography Open Database"}, "values": {"electron_mass_mₑ": 4.6, "electron_masses_by_direction_mₑ": {"in the ab plane": 5.6, "along c": 3.4}, "electron_density_of_states_mass_mₑ": 10, "effective_density_of_conduction_states_at_300_K_per_cm3": 8.4e+20, "conduction_bottom_at": "zone-boundary point k = (0, 0.5, 1)", "distance_to_the_next_conduction_band_of_its_spin_eV": 0.03, "distance_to_the_conduction_bottom_of_the_other_spin_eV": 0.01, "hole_mass_mₑ": 4.2, "hole_masses_by_direction_mₑ": {"in the ab plane": 4.9, "along c": 3.3}, "hole_density_of_states_mass_mₑ": 6.4, "effective_density_of_valence_states_at_300_K_per_cm3": 4.1e+20, "valence_top_at": "zone-boundary point k = (0, 0.5, 1)", "distance_to_the_next_valence_band_of_its_spin_eV": 0.0, "distance_to_the_valence_top_of_the_other_spin_eV": 0.06}, "ground_state": {"method": "r²SCAN+U", "program": "dft", "energy_above_hull_meV_per_atom": 0, "magnetic_order": "ferromagnetic"}, "notes_on_the_results": {"on_the_method": {"known_error": "We have no test on magnets or on bands as narrow as its electrons' and holes', whose masses depend strongly on the functional and the U, and whose real carriers often hop as small polarons."}}, "run_times": {"this_property": ["r²SCAN+U single point with band energies, 5 runs (8 atoms, 8×8×8 k-mesh, spin-polarised): from 10 s (bands at 114 k-points) to 31 s (bands at 320 k-points) on 16 vCPUs (AMD EPYC), summing to 80 s.", "BoltzTraP2, band interpolation and Boltzmann transport (8 atoms, 10 bands, 385 irreducible k-points): 13 s on 4 vCPUs (Intel Xeon).", "Together these used 22 vCPU-minutes."]}}